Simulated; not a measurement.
{"formula": "Ba3Sn2Ge4", "space_group": "C2/m", "property": "Bader charges", "method": {"name": "r²SCAN, with Bader's analysis of the density", "program": "our DFT code", "known_error": "In our tests on over 100 crystals, our DFT code's and VASP's mean charges of an element differed by 0.01 e in the median, and by about 0.3 e at most, in perchlorates, where our DFT code's match a calculation with all the electrons."}, "notes": ["A Bader charge is not an oxidation state: in a salt it's usually smaller, and in an alloy it also counts how the atoms share the space.", "Our own script averages the atoms' charges, and gives any maximum of the density on a bond between two like atoms of a non-metal or metalloid to those atoms.", "Electrons between the atoms, as in an electride, count as an atom's unless the density has a maximum there.", "The values leave out spin–orbit coupling."], "caution": "The crystal's structure or ground state is in some doubt; see the notes after the results.", "values": {"mean_charges_e": {"Ba": 1.22, "Sn": -0.44, "Ge": -0.69}, "mean_basin_volumes_Å3": {"Ba": 29.1, "Sn": 34.7, "Ge": 29.7}}, "structure": {"cell": {"a": 13.364, "b": 4.417, "c": 9.341, "beta": 88.76}, "sites": [["Ba", "2a", 0, 0, 0], ["Ba", "4i", 0.3233, 0, 0.3264], ["Sn", "4i", 0.4166, 0, 0.7427], ["Ge", "4i", 0.0867, 0, 0.4374], ["Ge", "4i", 0.2443, 0, 0.9203]], "relaxed_in": "r²SCAN", "starting_structure": "a calculated one from the Alexandria database"}, "ground_state": {"method": "r²SCAN", "program": "our DFT code", "energy_above_hull_meV_per_atom": 28, "magnetic_order": "none"}, "notes_on_the_results": {"notes": ["The remaining notes are on the crystal's structure and ground state.", "The crystal's relaxation moved far from the starting structure."]}, "run_times": {"this_property": ["Our DFT code, r²SCAN single point with Bader charges (9 atoms, 324 k-points): 13 s on 16 vCPUs (AMD EPYC)."]}}